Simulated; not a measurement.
{"formula": "Pt3Sn2Sb", "space_group": "Cmcm", "property": "Bader charges", "method": {"name": "r²SCAN, with Bader's analysis of the density", "program": "our DFT code", "known_error": "In our tests on over 100 crystals, our DFT code's and VASP's mean charges of an element differed by 0.01 e in the median, and by about 0.3 e at most, in perchlorates, where our DFT code's match a calculation with all the electrons."}, "notes": ["A Bader charge is not an oxidation state: in a salt it's usually smaller, and in an alloy it also counts how the atoms share the space.", "Our own script averages the atoms' charges, and gives any maximum of the density on a bond between two like atoms of a non-metal or metalloid to those atoms.", "Electrons between the atoms, as in an electride, count as an atom's unless the density has a maximum there.", "The values leave out spin–orbit coupling."], "values": {"mean_charges_e": {"Pt": -0.85, "Sn": 0.92, "Sb": 0.7}, "mean_basin_volumes_Å3": {"Pt": 21.8, "Sn": 18.5, "Sb": 20.4}}, "structure": {"cell": {"a": 12.417, "b": 7.212, "c": 5.478}, "sites": [["Pt", "4a", 0, 0, 0], ["Pt", "8e", 0.3343, 0, 0], ["Sn", "8g", 0.1686, 0.166, 0.25], ["Sb", "4c", 0, 0.672, 0.25]], "relaxed_in": "r²SCAN", "starting_structure": "a calculated one from the Alexandria database"}, "ground_state": {"method": "r²SCAN", "program": "our DFT code", "energy_above_hull_meV_per_atom": 1, "magnetic_order": "none"}, "run_times": {"this_property": ["Our DFT code, r²SCAN single point with Bader charges (12 atoms, 360 k-points): 13 s on 16 vCPUs (AMD EPYC)."]}}